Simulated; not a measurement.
{"film": "amorphous InGaZnO₄ (cooled at 3 K/ps)", "defect": "one H in an oxygen vacancy", "method": "Plane-wave PAW DFT in VASP 6.6.1, with the potentials In_d, Ga_d_GW, Zn, O and H, at 450 eV, in a periodic amorphous cell of about 72 metal atoms, made self-consistent at the one k-point (¼, ¼, ¼). Each run begins with a rough one in PBEsol, which in a charged cell gives a BRMIX warning, as it starts from neutral atoms. Every run is a single point at a structure that r²SCAN relaxed in our DFT code, in a cell that a learned potential had quenched. A defect's structure is a minimum from a search about one site. It needn't be the lowest there, nor its charge the stable one. The cell has one defect for about 100 O, and a uniform background cancels any charge. Its O are matched to the perfect film's by the least movement, which also names any vacant site, and a distance from the defect is from the nearest of that site and its H. r²SCAN and LAK are meta-GGAs, and HSE06 is a screened hybrid. A hyperfine coupling, as ESR or ENDOR sees it, is between the cell's one unpaired electron and a nucleus, with the atoms at rest, scalar relativity and no spin–orbit coupling. It has an isotropic (Fermi contact) part and a dipolar one, and its principal values include both. The core's polarisation is included for O, and left out for the metals. The nuclear g-factors are 5.586 for ¹H, −0.758 for ¹⁷O, 1.231 for ¹¹⁵In, 1.344 for ⁶⁹Ga and 0.350 for ⁶⁷Zn, from PySCF's table. An atom's spin is that within its own sphere, so the atoms' spins add up to less than one, and H's small sphere holds only about 37% of a neutral H atom's. The spread is the share of the atoms over which the spin lies, by the participation ratio of their spins' sizes. The pattern's standard deviation is that in field of all the ESR lines together, resolved splittings included, from the couplings of all the cell's In, Ga and H, taken as those isotopes, over all directions, at a g of 2 and in a much greater field. It isn't one line's width, and where one nucleus gives most of it, ESR may see separate lines. In, Ga and Zn count as bonded to O within 2.65, 2.35 and 2.5 Å, and to H within 2.45, 2.2 and 2.25, and H to O within 1.3.", "film's_making": "The film is modelled by 8 cubic, periodic and stoichiometric cells of 168 atoms, with no surface and no hydrogen of their own. A learned potential cooled each from a melt, at 3 K/ps from 1,900 to 700 K, at no pressure. r²SCAN relaxed the cells to zero pressure, though a cube keeps a shear stress of about 1 GPa, and aged them: it put a vacancy (neutral, and +2) or a proton at each O, or a hydride beside each metal atom, relaxed, undid that and relaxed again, and kept any form that was over 0.04 eV lower with no O–O or metal–metal bond. A wider search can still find lower ones. A sputtered or ALD film isn't made so, and its structure may differ.", "known_errors": "Such a form is almost never the stable one, and many sites have none. Of about 2,100, 99% lay over the mean of the two neighbouring charges in HSE06, and a neutral H atom by 1.7 to 3.2 eV. In eight small radicals in r²SCAN, each element's largest principal values were on average within 3% of those of PySCF with all electrons. In another, whose spin lies in a p orbital of O, r²SCAN's isotropic part there was 50% too large, and HSE06's 4%. At a Zn with spin in its d shell, the core's term that is left out can exceed the isotropic coupling. In six defects' cells in r²SCAN, four k-points moved the largest isotropic coupling by at most 3%, though in three the gap closed, so a larger cell, which wasn't tried, might not hold the electron so. LAK's and HSE06's values are at r²SCAN's structure, and would differ at their own. No second code has repeated a film.", "lab_check": "Against the largest principal values at ten nuclei, of interstitial Zn in ZnSe, H in CaF₂, muonium in MgO and the radicals ZnH, GaO and InO, HSE06's median miss was 5%, with eight within 30%, which passes our bars of 15% and three quarters. r²SCAN's was 5%, and LAK's 6%. But the only Ga and In among them, in GaO and InO, were 46 and 68% too small in HSE06, 30 and 44% in r²SCAN, and 10 and 12% in LAK. We found no measured coupling of a vacancy, or in a film.", "series": "Hyperfine couplings: single H atoms in oxygen vacancies in amorphous InGaZnO₄ (cooled at 3 K/ps)", "cell": {"name": "cell 8, site 93", "atoms_with_no_defect": "In24 Ga24 Zn24 O96", "side_Å": 12.8, "film's_density_g/cm³": 5.88}, "charge": "0", "hydrogen_is": "H on metal", "metals_about_the_vacant_site_in_the_perfect_film": "In2GaZn", "atoms_within_4_Å_of_the_defect_or_described_below,_by_their_numbers_in_this_cell,_xyz_in_Å": "the vacant site: 0.08 -0.38 0.69; H 167: 0.00 0.00 0.00; Zn 61: 0.00 1.47 0.72; Ga 41: 1.11 -1.17 2.08; In 15: -1.65 -1.03 1.52; In 5: 0.29 -1.76 -1.23; O 161: 1.39 -2.38 0.76; O 122: -1.58 -2.01 -0.29; Zn 51: 1.74 1.04 -1.69; O 123: 2.21 -0.78 -1.43; O 144: 2.58 0.02 1.94; O 107: 0.03 1.43 -2.44; O 153: 1.68 2.27 -0.14; O 82: -1.49 2.43 0.06; O 106: -1.54 0.52 3.16; O 163: 0.90 2.12 2.32; Ga 45: -1.39 2.32 -1.84; O 139: 0.93 -1.68 3.81; Ga 40: 2.74 1.86 1.42; O 114: -3.42 0.10 1.22; O 130: -0.01 -1.41 -3.34; O 87: -2.01 -2.33 3.12; Zn 49: -3.43 1.53 -0.19; O 115: -2.99 1.41 -2.10; Zn 67: -0.66 2.21 3.59; In 2: 1.12 -3.29 5.62", "about_this_form": ["In r²SCAN this form's highest filled level lies over the conduction edge or within 0.3 eV of it, so in a larger cell the band may take its electrons."], "electrons": "one more than O²⁻, OH⁻, H⁻ and H₂ need", "spin's_spread": {"r²SCAN": 0.053, "LAK": 0.049, "HSE06": 0.048}, "atom_with_the_most_spin_in_its_sphere": {"r²SCAN": "Ga 41", "LAK": "Ga 41", "HSE06": "Ga 41"}, "nuclei,_which_are_any_H_and_the_atoms_with_the_most_spin_or_contact_density": [{"nucleus": "¹H of atom 167", "neighbours_(and_how_many_O_each_metal_has)": "Zn at 1.64 Å (3 O), In at 2.17 Å (5 O); nearest O at 2.58 and 2.75 Å", "spin_in_s,_p_and_d": {"r²SCAN": "0.049 0.001 0.000", "LAK": "0.047 0.001 0.000", "HSE06": "0.047 0.001 0.000"}, "isotropic_coupling_MHz": {"r²SCAN": 195, "LAK": 187, "HSE06": 184}, "principal_values_MHz": {"r²SCAN": [192, 195, 200], "LAK": [183, 186, 192], "HSE06": [180, 183, 190]}}, {"nucleus": "⁶⁹Ga of atom 41", "neighbours": "O at 1.82, 1.82 and 1.89 Å; nearest metal In at 2.81 Å", "from_the_defect_Å": 1.9, "in_the_perfect_film": "O at 1.78, 1.82, 1.85 and 1.89 Å; nearest metal Zn at 3.01 Å", "moved_from_there_Å": 0.39, "spin_in_s,_p_and_d": {"r²SCAN": "0.065 0.090 0.015", "LAK": "0.070 0.096 0.014", "HSE06": "0.066 0.093 0.016"}, "isotropic_coupling_MHz": {"r²SCAN": 1260, "LAK": 1331, "HSE06": 1251}, "principal_values_MHz": {"r²SCAN": [1197, 1200, 1383], "LAK": [1262, 1264, 1468], "HSE06": [1187, 1189, 1377]}}, {"nucleus": "¹¹⁵In of atom 15", "neighbours": "O at 2.07, 2.09, 2.12 and 2.26 Å; nearest metal Ga at 2.81 Å", "from_the_defect_Å": 2.02, "in_the_perfect_film": "O at 2.07, 2.09, 2.09, 2.16 and 2.26 Å; nearest metal Zn at 3.21 Å", "moved_from_there_Å": 0.24, "spin_in_s,_p_and_d": {"r²SCAN": "0.049 0.051 0.015", "LAK": "0.049 0.058 0.013", "HSE06": "0.059 0.054 0.016"}, "isotropic_coupling_MHz": {"r²SCAN": 1520, "LAK": 1438, "HSE06": 1634}, "principal_values_MHz": {"r²SCAN": [1455, 1463, 1641], "LAK": [1369, 1376, 1570], "HSE06": [1563, 1570, 1768]}}, {"nucleus": "¹⁷O of atom 139", "neighbours_(and_how_many_O_each_metal_has)": "Ga at 1.82 Å (3 O), In at 2.12 Å (5 O), In at 2.43 Å (6 O)", "from_the_defect_Å": 3.49, "in_the_perfect_film": "Ga at 1.78 Å (4 O), In at 2.04 Å (6 O)", "moved_from_there_Å": 0.38, "spin_in_s,_p_and_d": {"r²SCAN": "0.005 0.079 0.000", "LAK": "0.005 0.083 0.000", "HSE06": "0.005 0.077 0.000"}, "isotropic_coupling_MHz": {"r²SCAN": -44.2, "LAK": -46.7, "HSE06": -40.0}, "principal_values_MHz": {"r²SCAN": [-27.9, -28.8, -75.9], "LAK": [-31.1, -31.6, -77.4], "HSE06": [-23.6, -24.9, -71.5]}}, {"nucleus": "¹⁷O of atom 161", "neighbours_(and_how_many_O_each_metal_has)": "Ga at 1.82 Å (3 O), Ga at 1.85 Å (4 O), In at 2.35 Å (5 O)", "from_the_defect_Å": 2.39, "in_the_perfect_film": "Ga at 1.82 Å (4 O), Ga at 1.85 Å (4 O), In at 2.29 Å (6 O)", "moved_from_there_Å": 1.03, "spin_in_s,_p_and_d": {"r²SCAN": "0.003 0.049 0.000", "LAK": "0.003 0.051 0.000", "HSE06": "0.003 0.047 0.000"}, "isotropic_coupling_MHz": {"r²SCAN": -24.2, "LAK": -28.5, "HSE06": -22.2}, "principal_values_MHz": {"r²SCAN": [-13.9, -14.1, -44.5], "LAK": [-18.4, -18.6, -48.4], "HSE06": [-11.9, -12.2, -42.3]}}, {"nucleus": "¹¹⁵In of atom 5", "neighbours": "O at 2.10, 2.11, 2.17, 2.17 and 2.35 Å; H at 2.17 Å; nearest metal Zn at 3.08 Å", "from_the_defect_Å": 2.17, "in_the_perfect_film": "O at 2.09, 2.11, 2.19, 2.21, 2.38 and 2.63 Å; nearest metal Zn at 3.12 Å", "moved_from_there_Å": 0.42, "spin_in_s,_p_and_d": {"r²SCAN": "0.003 0.005 0.004", "LAK": "0.003 0.005 0.003", "HSE06": "0.003 0.005 0.004"}, "isotropic_coupling_MHz": {"r²SCAN": 96, "LAK": 77, "HSE06": 85}, "principal_values_MHz": {"r²SCAN": [86, 89, 112], "LAK": [68, 70, 93], "HSE06": [76, 78, 102]}}, {"nucleus": "¹¹⁵In of atom 2", "neighbours": "O at 2.05, 2.11, 2.13, 2.17, 2.42 and 2.43 Å; nearest metal Ga at 3.10 Å", "from_the_defect_Å": 5.82, "in_the_perfect_film": "O at 2.05, 2.10, 2.11, 2.15 and 2.27 Å; nearest metal Ga at 3.08 Å", "moved_from_there_Å": 0.21, "spin_in_s,_p_and_d": {"r²SCAN": "0.003 0.002 0.001", "LAK": "0.002 0.002 0.001", "HSE06": "0.002 0.002 0.001"}, "isotropic_coupling_MHz": {"r²SCAN": 77.5, "LAK": 57.9, "HSE06": 57.7}, "principal_values_MHz": {"r²SCAN": [74.0, 74.6, 83.9], "LAK": [54.2, 54.7, 64.6], "HSE06": [54.3, 54.8, 63.9]}}], "ESR_pattern's_standard_deviation_mT": {"whole": {"r²SCAN": 165.0, "LAK": 157.8, "HSE06": 175.8}, "without_the_nucleus_that_adds_most": {"r²SCAN": 53.0, "LAK": 55.0, "HSE06": 51.9}}, "run_times": ["r²SCAN single point with spin, and hyperfine couplings, in VASP (168 atoms): 1,616 s on 16 vCPUs (AMD EPYC).", "LAK single point with spin, and hyperfine couplings, in VASP (168 atoms): 2,126 s on 16 vCPUs (Intel Xeon).", "HSE06 single point with spin, and hyperfine couplings, in VASP (168 atoms): 4,578 s on 32 vCPUs (AMD EPYC)."]}